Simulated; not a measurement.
{"series": "HfCl* → Hf* + Cl*, on the clean faces of conductors", "what_changes": "the face", "about": "These values are gathered from the members' own records, and the series may have further members that aren't given here. A pair of members is compared in the methods that have both. The methods disagree on it if two put it in opposite orders, each by more than any stated margin, and it's otherwise too close to tell if one is within that margin. Signs are counted likewise. A percentage is null where the mean size is within the margin. Agreement between methods doesn't show that they're right.", "quantities": [{"quantity": "the reaction's energy, in eV", "methods_and_checks": ["Plane-wave PAW DFT. rev-vdW-DF2 made the structures and vibrations, from starts that learned potentials proposed, and r²SCAN+rVV10, optB88-vdW and RPBE are single points on those structures. optB88-vdW is close kin to rev-vdW-DF2, so their agreement shows little, and RPBE has no dispersion, so it binds large fragments too weakly. A star marks what is adsorbed. Each fragment is alone in its cell on a clean face, where a film that grows is crowded and rough. Energies are electronic, with no zero-point energy unless they say so. Against 9 binding energies of H, O and small molecules on Ru, Rh and Ir, derived from measurements, the mean absolute error was 0.33 eV (29% of the mean size) in rev-vdW-DF2, 0.49 (43%) in r²SCAN+rVV10, 0.33 (29%) in optB88-vdW and 0.29 (25%) in RPBE. In rev-vdW-DF2, all of them were too strong. RPBE's error is mostly that of NH₃ and two alkanes, which it binds too weakly or not at all. In rev-vdW-DF2, 7 differences between them of over 0.2 eV (0.61 on average) were 25% off, and 100% had the right sign. So rev-vdW-DF2 missed our pass mark (0.2 eV and 25%, with differences under 50% off and 85% right in sign). Trends between faces are barely tested. No measured case had a halogen, a precursor or a large ligand, or was on Mo or a compound. In all 26 whole reactions that were checked against tabulated enthalpies (of metal halides, carbonyls and RuO₄), all four methods put the way from the gaseous precursor to the film too far uphill, by a mean 1.6 to 1.9 eV a molecule (47% to 57% of the mean size). Their spread doesn't show this error, and how it's shared among the steps is unknown."], "members": [{"member": "HfN(100)", "rev-vdW-DF2": 0.58, "r²SCAN+rVV10": 0.54, "optB88-vdW": 0.52, "RPBE": 0.47}, {"member": "HfSi(210)", "rev-vdW-DF2": 0.97, "r²SCAN+rVV10": 1.14, "optB88-vdW": 0.94, "RPBE": 0.93}], "agreement": {"margin": 0.05, "all methods but RPBE": {"on_each_member's_sign": {"agree": 2, "disagree": 0}, "on_each_pair's_order": {"agree": 1, "disagree": 0}}, "all methods": {"on_each_member's_sign": {"agree": 2, "disagree": 0}, "on_each_pair's_order": {"agree": 1, "disagree": 0}}, "r²SCAN+rVV10 against rev-vdW-DF2": {"on_each_member's_sign": {"agree": 2, "disagree": 0}, "on_each_pair's_order": {"agree": 1, "disagree": 0}, "mean_difference": 0.065, "mean_absolute_difference_as_percent_of_the_mean_size": 13.5, "mean_absolute_difference_in_changes_between_members_as_percent_of_their_mean_size": 53.8}, "optB88-vdW against rev-vdW-DF2": {"on_each_member's_sign": {"agree": 2, "disagree": 0}, "on_each_pair's_order": {"agree": 1, "disagree": 0}, "mean_difference": -0.045, "mean_absolute_difference_as_percent_of_the_mean_size": 5.8, "mean_absolute_difference_in_changes_between_members_as_percent_of_their_mean_size": 7.7}, "RPBE against rev-vdW-DF2": {"on_each_member's_sign": {"agree": 2, "disagree": 0}, "on_each_pair's_order": {"agree": 1, "disagree": 0}, "mean_difference": -0.075, "mean_absolute_difference_as_percent_of_the_mean_size": 9.7, "mean_absolute_difference_in_changes_between_members_as_percent_of_their_mean_size": 17.9}}}, {"quantity": "the barrier, as the rise from the reactants to the highest of them, the top and the products, in eV", "methods_and_checks": ["Plane-wave PAW DFT. rev-vdW-DF2 made the structures and vibrations, from starts that learned potentials proposed, and r²SCAN+rVV10, optB88-vdW and RPBE are single points on those structures. optB88-vdW is close kin to rev-vdW-DF2, so their agreement shows little, and RPBE has no dispersion, so it binds large fragments too weakly. A star marks what is adsorbed. Each fragment is alone in its cell on a clean face, where a film that grows is crowded and rough. Energies are electronic, with no zero-point energy unless they say so. Against 15 barriers of small molecules on Ru, Rh, Ir and NiAl, derived from measurements (three are those of functionals that match molecular beams, one of them RPBE), the mean absolute error was 0.41 eV (46% of the mean size) in rev-vdW-DF2, 0.50 (55%) in r²SCAN+rVV10, 0.35 (39%) in optB88-vdW and 0.16 (18%) in RPBE. On average rev-vdW-DF2 put the 7 from the gas 0.56 eV (77%) too low, the 5 splittings on the surface 0.29 eV (31%) too low and the 3 recombinations 0.28 eV (22%) too high. In rev-vdW-DF2, 29 differences between them of over 0.2 eV (0.87 on average) were 58% off, and 86% had the right sign. So rev-vdW-DF2 missed our pass mark (0.2 eV and 25%, with differences under 50% off and 85% right in sign). RPBE met it. Trends between faces are barely tested. No measured case had a halogen, a precursor or a large ligand, or was on Mo or a silicide. In all 26 whole reactions that were checked against tabulated enthalpies (of metal halides, carbonyls and RuO₄), all four methods put the way from the gaseous precursor to the film too far uphill, by a mean 1.6 to 1.9 eV a molecule (47% to 57% of the mean size). Their spread doesn't show this error, and how it's shared among the steps is unknown."], "members": [{"member": "HfN(100)", "rev-vdW-DF2": 0.78, "r²SCAN+rVV10": 0.81, "optB88-vdW": 0.73, "RPBE": 0.8}, {"member": "HfSi(210)", "rev-vdW-DF2": 1.15, "r²SCAN+rVV10": 1.3, "optB88-vdW": 1.16, "RPBE": 1.25}], "agreement": {"margin": 0.05, "all methods but RPBE": {"on_each_member's_sign": {"agree": 2, "disagree": 0}, "on_each_pair's_order": {"agree": 1, "disagree": 0}}, "all methods": {"on_each_member's_sign": {"agree": 2, "disagree": 0}, "on_each_pair's_order": {"agree": 1, "disagree": 0}}, "r²SCAN+rVV10 against rev-vdW-DF2": {"on_each_member's_sign": {"agree": 2, "disagree": 0}, "on_each_pair's_order": {"agree": 1, "disagree": 0}, "mean_difference": 0.09, "mean_absolute_difference_as_percent_of_the_mean_size": 9.3, "mean_absolute_difference_in_changes_between_members_as_percent_of_their_mean_size": 32.4}, "optB88-vdW against rev-vdW-DF2": {"on_each_member's_sign": {"agree": 2, "disagree": 0}, "on_each_pair's_order": {"agree": 1, "disagree": 0}, "mean_difference": -0.02, "mean_absolute_difference_as_percent_of_the_mean_size": 3.1, "mean_absolute_difference_in_changes_between_members_as_percent_of_their_mean_size": 16.2}, "RPBE against rev-vdW-DF2": {"on_each_member's_sign": {"agree": 2, "disagree": 0}, "on_each_pair's_order": {"agree": 1, "disagree": 0}, "mean_difference": 0.06, "mean_absolute_difference_as_percent_of_the_mean_size": 6.2, "mean_absolute_difference_in_changes_between_members_as_percent_of_their_mean_size": 21.6}}}]}